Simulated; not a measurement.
{"formula": "Ta5Cr4Al", "space_group": "P4/mmm", "property": "plasma frequency and Fermi velocity", "method": {"name": "r²SCAN", "program": "The DFT code and BoltzTraP2 26.3.1", "known_error": "In our tests on 28 metals, its plasma frequencies missed the measured ones by 13% in the median and were mostly too high, most of all in the magnets Fe and FeSn, at 1.7 and 2.6 times the measured."}, "notes": ["BoltzTraP2 interpolated the bands from 1221 irreducible k-points. The sums over the Fermi surface are at 300 K, without spin–orbit coupling. The plasma frequency is Drude's, unscreened. All electrons are taken to have one mean free path λ, which isn't calculated. Correlations that make electrons heavier are left out.", "These are the figures of the magnetic order that is given, and can change much with that order.", "The remaining notes are on the crystal's structure and ground state.", "r²SCAN puts the magnetic metals Cr, Fe and Co too low in energy beside many of their compounds, so one that has been made can seem unstable, most of all where that element is among its competing phases.", "r²SCAN can give a metal moments that are too large, or that the real one lacks, and can choose the wrong order."], "caution": "The crystal's structure or ground state is in some doubt; see the notes after the results.", "values": {"plasma_frequency_eV": 3.23, "rms_fermi_velocity_1e5_m_per_s": 3.46, "resistivity_times_mean_free_path_1e-16_ohm_m2": 18.0, "lowest_plasma_frequency_eV": 1.16, "highest_plasma_frequency_eV": 3.86, "resistivity_times_mean_free_path_along_best_axis_1e-16_ohm_m2": 12.7, "resistivity_times_mean_free_path_along_worst_axis_1e-16_ohm_m2": 106}, "structure": {"cell": {"a": 3.134, "c": 15.422}, "sites": [["Ta", "1a", 0, 0, 0], ["Ta", "2g", 0, 0, 0.199], ["Ta", "2g", 0, 0, 0.3912], ["Cr", "2h", 0.5, 0.5, 0.0993], ["Cr", "2h", 0.5, 0.5, 0.3018], ["Al", "1d", 0.5, 0.5, 0.5]], "relaxed_in": "r²SCAN", "starting_structure": "a guess, made by putting other elements into a known structure and scaling its cell"}, "ground_state": {"method": "r²SCAN", "program": "dft", "energy_above_hull_meV_per_atom": 123, "magnetic_order": "antiferromagnetic", "kind_of_order_is_decided_in_this_method": false}, "notes_on_the_results": {"notes": ["The plasma frequency is 3.86 eV in the ab plane and 1.16 along c, with a root mean square of 3.23. On their own k-mesh, these sums have 0.51 states per eV and atom at the Fermi level.", "The resistivity times λ is 12.7 × 10⁻¹⁶ Ω m² in the ab plane and 106 along c, with a harmonic mean of 18.0.", "The remaining notes are on the crystal's structure and ground state.", "The magnetic order is undecided, since the lowest states are too close to rank with confidence."]}, "run_times": {"this_property": ["r²SCAN single point with band energies, 11 runs (20 atoms, 288 k-points, spin-polarised): from 33 s (bands at 42 k-points) to 1.7 min (bands at 320 k-points) on 16 vCPUs (AMD EPYC), summing to 13 min.", "BoltzTraP2, band interpolation and Boltzmann transport, 4 runs (20 atoms, 44 bands): from 5 s (42 irreducible k-points) to 25 s (1,221 irreducible k-points) on 4 vCPUs (AMD EPYC), summing to 51 s.", "Together these used 3.4 vCPU-hours."]}}